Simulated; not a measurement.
{"formula": "Ta3Co3C", "space_group": "Fd-3m", "property": "plasma frequency and Fermi velocity", "method": {"name": "r²SCAN", "program": "The DFT code and BoltzTraP2 26.3.1", "known_error": "In our tests on 28 metals, its plasma frequencies missed the measured ones by 13% in the median and were mostly too high, most of all in the magnets Fe and FeSn, at 1.7 and 2.6 times the measured."}, "notes": ["BoltzTraP2 interpolated the bands from 364 irreducible k-points. The sums over the Fermi surface are at 300 K, without spin–orbit coupling. The plasma frequency is Drude's, unscreened. All electrons are taken to have one mean free path λ, which isn't calculated. Correlations that make electrons heavier are left out.", "These are the figures of the magnetic order that is given, and can change much with that order.", "The remaining notes are on the crystal's structure and ground state.", "r²SCAN puts the magnetic metals Cr, Fe and Co too low in energy beside many of their compounds, so one that has been made can seem unstable, most of all where that element is among its competing phases.", "r²SCAN can give a metal moments that are too large, or that the real one lacks, and can choose the wrong order."], "values": {"plasma_frequency_eV": 2.57, "rms_fermi_velocity_1e5_m_per_s": 1.84, "resistivity_times_mean_free_path_1e-16_ohm_m2": 15.5, "spin_polarisation_of_current_percent": 39}, "structure": {"origin_choice": 2, "cell": {"a": 11.317}, "sites": [["Ta", "48f", 0.4317, 0.125, 0.125], ["Co", "16c", 0, 0, 0], ["Co", "32e", 0.2025, 0.2025, 0.2025], ["C", "16d", 0.5, 0.5, 0.5]], "relaxed_in": "r²SCAN", "starting_structure": "a calculated one from the Materials Project"}, "ground_state": {"method": "r²SCAN", "program": "dft", "energy_above_hull_meV_per_atom": 57, "magnetic_order": "ferromagnetic"}, "notes_on_the_results": {"notes": ["The mean plasma frequency is 2.14 eV for the majority spin and 1.42 eV for the minority spin, which add in squares. In these sums the two spins have 0.50 and 0.46 states per eV and atom, with root-mean-square velocities of 2.12 and 1.47 × 10⁵ m/s. With one relaxation time, the current's spin polarisation is 39%, in favour of the majority spin."]}, "run_times": {"this_property": ["r²SCAN single point with band energies, 14 runs (28 atoms, 6×6×6 k-mesh, spin-polarised): from 29 s (bands at 16 k-points) to 1.9 min (bands at 160 k-points) on 16 vCPUs (AMD EPYC), summing to 17 min.", "BoltzTraP2, band interpolation and Boltzmann transport, 5 runs (28 atoms, 33 bands): from 8 s (29 irreducible k-points) to 20 s (364 irreducible k-points) on 4 vCPUs (AMD EPYC), summing to 55 s.", "Together these used 4.7 vCPU-hours."]}}